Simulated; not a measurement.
{"formula": "SrRh3Ge2", "space_group": "Imma", "property": "electric field gradients and quadrupole couplings", "method": {"name": "r²SCAN", "program": "dft", "known_error": "In our tests on 74 crystals, 83 quadrupole couplings of various elements lay typically 10% from the measured ones, and within 25% four times in five, though small ones can be far off."}, "notes": ["The gradients are for atoms at rest. Vzz is the tensor's principal value of largest size. A coupling is the size of eQVzz/h, for the isotope's tabulated quadrupole moment Q (Stone, IAEA, INDC(NDS)-0833, 2021). A site's number counts its element's sites in the structure's order."], "caution": "Some of these results are doubtful; see the notes after them.", "values": {"sites": {"Sr": {"Vzz_1e21_V_per_m2": 5.76, "asymmetry": 0.12, "isotope": "87Sr", "quadrupole_coupling_size_MHz": 42.5, "highest_NQR_line_MHz": 7.07}, "Rh1": {"Vzz_1e21_V_per_m2": 4.36, "asymmetry": 0.4}, "Rh2": {"Vzz_1e21_V_per_m2": 1.74, "asymmetry": 0.51}, "Ge": {"Vzz_1e21_V_per_m2": -8.47, "asymmetry": 0.61, "Vzz_axis": "along a", "isotope": "73Ge", "quadrupole_coupling_size_MHz": 40.2, "highest_NQR_line_MHz": 6.48}}}, "structure": {"cell": {"a": 7.338, "b": 9.966, "c": 5.75}, "sites": [["Sr", "4e", 0, 0.25, 0.7286], ["Rh", "4c", 0.25, 0.25, 0.25], ["Rh", "8f", 0.2734, 0, 0], ["Ge", "8h", 0, 0.081, 0.2165]], "relaxed_in": "r²SCAN", "starting_structure": "a calculated one, made by putting other elements into a structure from the Materials Project or the Crystallography Open Database and relaxing it with the learned potential PET-OMat"}, "ground_state": {"method": "r²SCAN", "program": "dft", "energy_above_hull_meV_per_atom": 0, "magnetic_order": "none"}, "notes_on_the_results": {"notes": ["By Löwdin's projections, Ge's p orbital along the axis of Vzz holds 1.00 electrons, and the two across it 0.90 each on average. These counts move charge from anions to cations, so they compare only between sites with like neighbours, and to about 0.03 electron. In our tests an imbalance of under 0.2 electron followed the gradient poorly.", "At Sr, Rh1 and Rh2, a coarser mesh of k-points may change the gradient by up to a quarter, or by 0.04 × 10²¹ V/m² where it is small."]}, "run_times": {"this_property": ["r²SCAN single point with electric field gradients, 2 runs (12 atoms): 6 s (576 k-points) and 11 s (1,152 k-points) on 16 vCPUs (AMD EPYC).", "r²SCAN single point (12 atoms, 576 k-points): 18 s on 16 vCPUs (Intel Xeon).", "Together these used 9.3 vCPU-minutes."]}}